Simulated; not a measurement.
{"formula": "CsCo2Se3", "space_group": "Cmcm", "property": "orbital make-up of the electronic states", "method": {"name": "r²SCAN+rVV10, with Löwdin's projections of the states", "program": "our DFT code", "known_error": "In our tests on 61 crystals, our DFT code and VASP agreed within 0.05 eV on a centre and 1 point on a share nine times in ten, but another choice of orbitals often changes a share by 10 to 60% of itself, and typically moves a centre by 0.1 eV, or by 0.3 for an early metal's d and 0.7 for a metal's p."}, "notes": ["Our DFT code projects the states on free atoms' orbitals, made orthogonal by Löwdin's method, and our own script averages over energy, so counts and shares are approximate.", "A shell's centre is the mean energy of the middle 80% of its filled states, over all its element's atoms, and its marks are the means around their 10% and 90% points. Its count includes its share of the bonds, so a formally empty shell has one too.", "Energies are from the Fermi level, and states are counted down to −12 eV, or −17 for Cs 5p and Se 4p. A shell may have gaps between its marks, so its centre is a mean and needn't be a level. Weight in a distant band can pull a mark far out, and the centre too.", "Densities of states are of both spins, and are converged to about 5%, except beside narrow peaks and in dips. Those at the Fermi level are averaged over about 0.1 eV, so beside a steep edge they take in its tail.", "The empty d shell of Cs isn't projected on, though those of Ca, Sr and Ba are. So the other atoms' figures take in part of that weight, and can read up to about a fifth higher than they would beside one of those three.", "The rest of the states lies in shells that aren't named, such as most elements' outer s, or in no orbital, as between the atoms. Most metals' empty p shells aren't projected on, so their neighbours' counts and shares take in part of that weight.", "These states are calculated without spin–orbit coupling, which would split Cs 5p and Se 4p.", "The remaining notes are on the crystal's structure and ground state.", "r²SCAN+rVV10 can give a metal moments that are too large, or that the real one lacks, and can choose the wrong order."], "caution": "The crystal's structure or ground state is in some doubt; see the notes after the results.", "structure": {"cell": {"a": 9.906, "b": 11.758, "c": 5.448}, "sites": [["Cs", "4c", 0, 0.1605, 0.25], ["Co", "8e", 0.3604, 0, 0], ["Se", "4c", 0, 0.6169, 0.25], ["Se", "8g", 0.2339, 0.8822, 0.25]], "relaxed_in": "r²SCAN+rVV10", "starting_structure": "a calculated one from the Open Quantum Materials Database"}, "values": {"filled_shells": {"Cs 5p": {"electrons_per_atom": 6.0, "centre_eV": -8.6, "lower_mark_eV": -8.7, "upper_mark_eV": -8.3}, "Co 3d": {"electrons_per_atom": 7.5, "centre_eV": -3.14, "lower_mark_eV": -5.1, "upper_mark_eV": -1.0}, "Se 4p": {"electrons_per_atom": 4.7, "centre_eV": -3.2, "lower_mark_eV": -5.5, "upper_mark_eV": -1.1}}, "states_at_the_fermi_level_per_eV_per_atom": 0.19, "mean_states_per_eV_per_atom_in_ranges_from_the_fermi_level": {"−1.5 to 0 eV": 0.63, "−0.3 to 0 eV": 0.17, "0 to 0.3 eV": 0.69, "0 to 1.5 eV": 0.76}, "shares_at_the_fermi_level_percent": {"Co 3d": 60, "Se 4p": 38, "the rest": 3}, "states_at_the_fermi_level_per_eV_per_atom_of_its_element": {"Co 3d": 0.33, "Se 4p": 0.14}}, "ground_state": {"method": "r²SCAN+rVV10", "program": "our DFT code", "energy_above_hull_meV_per_atom": 37, "magnetic_order": "antiferromagnetic"}, "notes_on_the_results": {"notes": ["Within 1.5 eV of the Fermi level the density of states, per eV and atom and averaged over about 0.1 eV, is highest (1.33) at −0.85 eV. It stays above half of that from −1.93 to −0.73 eV, which reaches beyond those 1.5 eV. Within 1.5 eV of the Fermi level it is lowest (0.15) at −0.05 eV.", "The remaining notes are on the crystal's structure and ground state.", "The ground state's bands, in r²SCAN+rVV10, touch or overlap only slightly, and that functional can close a real gap."]}, "run_times": {"this_property": ["Our DFT code, r²SCAN+rVV10 single point with density of states (12 atoms, 175 k-points, 972-point k-mesh for the density of states, spin-polarised): 5.6 min on 16 vCPUs (Intel Xeon)."]}}